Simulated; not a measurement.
{"formula": "CsNa2BiCl6", "space_group": "R3", "property": "band gap", "method": {"name": "HSE06, without phonons or spin–orbit coupling, but for the values that name the coupling", "program": "dft", "known_error": "In our tests on 56 compounds of Tl, Pb or Bi, HSE06 without spin–orbit coupling missed the measured gap by 0.5 eV on average, and was usually too wide."}, "notes": ["HSE06's band edges were sought on its k-mesh, at points where the ground state's bands lie at or near their edges, and where its own levels pointed to a narrower gap. So a place that symmetry doesn't fix is usually taken from those bands, and is only rough.", "The change that spin–orbit coupling makes to the gap is from HSE06 made self-consistent with it.", "In our tests on 16 gaps under 4 eV, HSE06 with the coupling was 0.2 eV narrower than measured on average, and it can be 1 eV narrower in an ionic crystal.", "Coordinates of k are in the reciprocal axes of the conventional cell."], "values": {"band_gap_eV": 5.02, "gap_type": "indirect", "valence_top_at": "near k = (0.33, −0.22, 0.06)", "conduction_bottom_at": "zone-boundary point k = (0, 0, 1.5)", "least_direct_gap_eV": 5.18, "least_direct_gap_at": "zone-boundary point k = (0, 0, 1.5)", "band_gap_with_spin_orbit_eV": 3.93, "least_direct_gap_with_spin_orbit_eV": 3.96}, "structure": {"cell": {"a": 7.216, "c": 19.384}, "sites": [["Cs", "3a", 0, 0, 0], ["Na", "3a", 0, 0, 0.2176], ["Na", "3a", 0, 0, 0.7406], ["Bi", "3a", 0, 0, 0.5447], ["Cl", "9b", -0.0085, 0.3269, 0.1438], ["Cl", "9b", 0.1303, 0.7821, 0.3031]], "relaxed_in": "r²SCAN+rVV10", "starting_structure": "a calculated one from the Alexandria database"}, "ground_state": {"method": "r²SCAN+rVV10", "program": "dft", "energy_above_hull_meV_per_atom": 35, "band_gap_eV": 4.4, "band_gap_with_spin_orbit_eV": 3.35, "magnetic_order": "none"}, "run_times": {"this_property": ["HSE06 single point with band energies, 2 runs (10 atoms): 20 s (16 k-points, bands at 4 k-points) and 32 s (25 k-points, bands at 6 k-points) on 16 vCPUs (Intel Xeon).", "HSE06+SOC single point with band energies (10 atoms, 16 k-points, bands at 4 k-points): 3.2 min on 16 vCPUs (Intel Xeon).", "Together these used 66 vCPU-minutes."]}}